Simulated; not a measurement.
{"formula": "Mg2Ru5SnSi2", "space_group": "P4/mbm", "property": "orbital make-up of the electronic states", "method": {"name": "r²SCAN, with Löwdin's projections of the states", "program": "our DFT code", "known_error": "In our tests on 61 crystals, our DFT code and VASP agreed within 0.05 eV on a centre and 1 point on a share nine times in ten, but another choice of orbitals often changes a share by 10 to 60% of itself, and typically moves a centre by 0.1 eV, or by 0.3 for an early metal's d and 0.7 for a metal's p."}, "notes": ["Our DFT code projects the states on free atoms' orbitals, made orthogonal by Löwdin's method, and our own script averages over energy, so counts and shares are approximate.", "A shell's centre is the mean energy of the middle 80% of its filled states, over all its element's atoms, and its marks are the means around their 10% and 90% points. Its count includes its share of the bonds, so a formally empty shell has one too.", "Energies are from the Fermi level, and states are counted down to −12 eV, or −17 for Sn 5s, Sn 5p and Si 3p. A shell may have gaps between its marks, so its centre is a mean and needn't be a level. Weight in a distant band can pull a mark far out, and the centre too.", "Densities of states are of both spins, and are converged to about 5%, except beside narrow peaks and in dips. Those at the Fermi level are averaged over about 0.1 eV, so beside a steep edge they take in its tail.", "The rest of the states lies in shells that aren't named, such as most elements' outer s, or in no orbital, as between the atoms. Most metals' empty p shells aren't projected on, so their neighbours' counts and shares take in part of that weight.", "These states are calculated without spin–orbit coupling, which would split Sn 5p.", "The remaining notes are on the crystal's structure and ground state.", "The magnetic orders were compared without spin–orbit coupling, which is strong on Ru, and can change which is lowest."], "caution": "The crystal's structure or ground state is in some doubt; see the notes after the results.", "structure": {"cell": {"a": 9.79, "c": 3.188}, "sites": [["Mg", "4g", 0.1708, 0.6708, 0], ["Ru", "2c", 0, 0.5, 0.5], ["Ru", "8j", 0.0748, 0.2063, 0.5], ["Sn", "2a", 0, 0, 0], ["Si", "4g", 0.3727, 0.8727, 0]], "relaxed_in": "r²SCAN", "starting_structure": "a calculated one from the Alexandria database"}, "values": {"filled_shells": {"Ru 4d": {"electrons_per_atom": 7.7, "centre_eV": -2.19, "lower_mark_eV": -4.9, "upper_mark_eV": -0.5}, "Sn 5s": {"electrons_per_atom": 1.2, "centre_eV": -8.29, "lower_mark_eV": -10.0, "upper_mark_eV": -4.6}, "Sn 5p": {"electrons_per_atom": 2.7, "centre_eV": -3.68, "lower_mark_eV": -6.5, "upper_mark_eV": -1.1}, "Si 3p": {"electrons_per_atom": 2.7, "centre_eV": -4.23, "lower_mark_eV": -6.0, "upper_mark_eV": -1.6}}, "states_at_the_fermi_level_per_eV_per_atom": 0.61, "mean_states_per_eV_per_atom_in_ranges_from_the_fermi_level": {"−1.5 to 0 eV": 1.1, "−0.3 to 0 eV": 0.73, "0 to 0.3 eV": 0.57, "0 to 1.5 eV": 0.34}, "shares_at_the_fermi_level_percent": {"Ru 4d": 82, "Si 3p": 5, "Sn 5p": 3, "the rest": 10}, "states_at_the_fermi_level_per_eV_per_atom_of_its_element": {"Ru 4d": 1.0, "Sn 5s": 0.018, "Sn 5p": 0.2, "Si 3p": 0.15}}, "ground_state": {"method": "r²SCAN", "program": "our DFT code", "energy_above_hull_meV_per_atom": 75, "magnetic_order": "ferromagnetic", "kind_of_order_is_decided_in_this_method": false}, "notes_on_the_results": {"notes": ["Within 1.5 eV of the Fermi level the density of states, per eV and atom and averaged over about 0.1 eV, is highest (1.40) at −0.55 eV. Within 1.5 eV of the Fermi level it is lowest (0.18) at +0.75 eV.", "The remaining notes are on the crystal's structure and ground state.", "The magnetic order is undecided, since the lowest states are too close to rank with confidence. DFT often gives a metal weak moments that the real one lacks, so this one's may not be real."]}, "run_times": {"this_property": ["Our DFT code, r²SCAN single point with density of states (20 atoms, 176 k-points, 1,029-point k-mesh for the density of states, spin-polarised): 84 s on 16 vCPUs (Intel Xeon)."]}}